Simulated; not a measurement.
{"series": "The cleavage of rock-salt VC", "what_changes": "the plane", "about": "These values are gathered from the members' own records, and the series may have further members that aren't given here. A pair of members is compared in the methods that have both. The methods disagree on it if two put it in opposite orders, each by more than any stated margin, and it's otherwise too close to tell if one is within that margin. Signs are counted likewise. A percentage is null where the mean size is within the margin. Agreement between methods doesn't show that they're right.", "quantities": [{"quantity": "the lowest relaxed work of separation, in J/m²", "methods_and_checks": ["The work of separation is the energy to part the crystal at a cut, per unit area, and so is the sum of the two new faces' energies. The rigid one moves the two sides apart with no atom relaxed, and the traction is its slope with the opening. r²SCAN relaxed a member in VASP 6.6.1 (a patched build), and any other functional is a single point on its structures, strained to its own lattice but for HSE06 and r²SCAN+rVV10. The main method missed its check against published measurements, most of them taken from abstracts or at second hand: Griffith's toughness was off by 64% (1.3 MPa√m) at the median of 12 measured planes of metallic crystals, and too low in 9, as plastic flow adds to the real one, and the order was right in 60% of the pairs whose measurements differ by over 30%. The plane of lowest toughness was one that is seen to cleave most readily in 36 of 47 crystals."], "members": [{"member": "(1 1 1)", "note": "From either of two starts, a single point for PBEsol's value kept under half the moments of the state that it repeats, so it may be another magnetic state's. From either of two starts, a single point for RPBE's value kept under half the moments of the state that it repeats, so it may be another magnetic state's. r²SCAN gave the host's atoms at the faces moments of up to 0.77 μB, though the crystal isn't a magnet. It tends to overstate metals' magnetism.", "r2SCAN": 5.78, "PBEsol": 6.12, "RPBE": 4.72, "r2SCAN+rVV10": 6.5}, {"member": "(1 0 0)", "r2SCAN": 2.69, "PBEsol": 3.03, "RPBE": 2.01, "r2SCAN+rVV10": 3.37}, {"member": "(1 1 0)", "note": "From either of two starts, a single point for PBEsol's value kept under half the moments of the state that it repeats, so it may be another magnetic state's. r²SCAN gave the host's atoms at the faces moments of up to 1.04 μB, though the crystal isn't a magnet. It tends to overstate metals' magnetism.", "r2SCAN": 4.47, "PBEsol": 4.99, "RPBE": 3.57, "r2SCAN+rVV10": 5.22}, {"member": "(2 1 0)", "note": "A trial of moments didn't converge, so a lower magnetic state may have been missed. From either of two starts, a single point for PBEsol's value kept under half the moments of the state that it repeats, so it may be another magnetic state's. r²SCAN gave the host's atoms at the faces moments of up to 0.94 μB, though the crystal isn't a magnet. It tends to overstate metals' magnetism. A relaxation ended before it had converged.", "r2SCAN": 3.87, "PBEsol": 4.39, "RPBE": 3.02, "r2SCAN+rVV10": 4.64}], "agreement": {"margin": 0.03, "all methods": {"on_each_member's_sign": {"agree": 4, "disagree": 0}, "on_each_pair's_order": {"agree": 6, "disagree": 0}}, "PBEsol against r2SCAN": {"on_each_member's_sign": {"agree": 4, "disagree": 0}, "on_each_pair's_order": {"agree": 6, "disagree": 0}, "mean_difference": 0.43, "mean_absolute_difference_as_percent_of_the_mean_size": 10.2, "mean_absolute_difference_in_changes_between_members_as_percent_of_their_mean_size": 7.3}, "RPBE against r2SCAN": {"on_each_member's_sign": {"agree": 4, "disagree": 0}, "on_each_pair's_order": {"agree": 6, "disagree": 0}, "mean_difference": -0.873, "mean_absolute_difference_as_percent_of_the_mean_size": 20.8, "mean_absolute_difference_in_changes_between_members_as_percent_of_their_mean_size": 12.1}, "r2SCAN+rVV10 against r2SCAN": {"on_each_member's_sign": {"agree": 4, "disagree": 0}, "on_each_pair's_order": {"agree": 6, "disagree": 0}, "mean_difference": 0.73, "mean_absolute_difference_as_percent_of_the_mean_size": 17.4, "mean_absolute_difference_in_changes_between_members_as_percent_of_their_mean_size": 3.0}}}, {"quantity": "the rigid work of separation, in J/m²", "methods_and_checks": ["The work of separation is the energy to part the crystal at a cut, per unit area, and so is the sum of the two new faces' energies. The rigid one moves the two sides apart with no atom relaxed, and the traction is its slope with the opening. r²SCAN relaxed a member in VASP 6.6.1 (a patched build), and any other functional is a single point on its structures, strained to its own lattice but for HSE06 and r²SCAN+rVV10. The main method missed its check against published measurements, most of them taken from abstracts or at second hand: Griffith's toughness was off by 64% (1.3 MPa√m) at the median of 12 measured planes of metallic crystals, and too low in 9, as plastic flow adds to the real one, and the order was right in 60% of the pairs whose measurements differ by over 30%. The plane of lowest toughness was one that is seen to cleave most readily in 36 of 47 crystals."], "members": [{"member": "(1 1 1)", "note": "From either of two starts, a single point for PBEsol's value kept under half the moments of the state that it repeats, so it may be another magnetic state's. From either of two starts, a single point for RPBE's value kept under half the moments of the state that it repeats, so it may be another magnetic state's. r²SCAN gave the host's atoms at the faces moments of up to 0.77 μB, though the crystal isn't a magnet. It tends to overstate metals' magnetism.", "r2SCAN": 10.52, "PBEsol": 10.74, "RPBE": 9.2, "r2SCAN+rVV10": 11.19}, {"member": "(1 0 0)", "r2SCAN": 3.54, "PBEsol": 3.85, "RPBE": 2.83, "r2SCAN+rVV10": 4.23}, {"member": "(1 1 0)", "note": "From either of two starts, a single point for PBEsol's value kept under half the moments of the state that it repeats, so it may be another magnetic state's. r²SCAN gave the host's atoms at the faces moments of up to 1.04 μB, though the crystal isn't a magnet. It tends to overstate metals' magnetism.", "r2SCAN": 7.46, "PBEsol": 7.96, "RPBE": 6.55, "r2SCAN+rVV10": 8.15}, {"member": "(2 1 0)", "note": "A trial of moments didn't converge, so a lower magnetic state may have been missed. From either of two starts, a single point for PBEsol's value kept under half the moments of the state that it repeats, so it may be another magnetic state's. r²SCAN gave the host's atoms at the faces moments of up to 0.94 μB, though the crystal isn't a magnet. It tends to overstate metals' magnetism. A relaxation ended before it had converged.", "r2SCAN": 6.24, "PBEsol": 6.71, "RPBE": 5.36, "r2SCAN+rVV10": 6.94}], "agreement": {"margin": 0.03, "all methods": {"on_each_member's_sign": {"agree": 4, "disagree": 0}, "on_each_pair's_order": {"agree": 6, "disagree": 0}}, "PBEsol against r2SCAN": {"on_each_member's_sign": {"agree": 4, "disagree": 0}, "on_each_pair's_order": {"agree": 6, "disagree": 0}, "mean_difference": 0.375, "mean_absolute_difference_as_percent_of_the_mean_size": 5.4, "mean_absolute_difference_in_changes_between_members_as_percent_of_their_mean_size": 4.5}, "RPBE against r2SCAN": {"on_each_member's_sign": {"agree": 4, "disagree": 0}, "on_each_pair's_order": {"agree": 6, "disagree": 0}, "mean_difference": -0.955, "mean_absolute_difference_as_percent_of_the_mean_size": 13.8, "mean_absolute_difference_in_changes_between_members_as_percent_of_their_mean_size": 8.4}, "r2SCAN+rVV10 against r2SCAN": {"on_each_member's_sign": {"agree": 4, "disagree": 0}, "on_each_pair's_order": {"agree": 6, "disagree": 0}, "mean_difference": 0.688, "mean_absolute_difference_as_percent_of_the_mean_size": 9.9, "mean_absolute_difference_in_changes_between_members_as_percent_of_their_mean_size": 0.4}}}, {"quantity": "the peak of the rigid traction, in GPa", "methods_and_checks": ["The work of separation is the energy to part the crystal at a cut, per unit area, and so is the sum of the two new faces' energies. The rigid one moves the two sides apart with no atom relaxed, and the traction is its slope with the opening. r²SCAN relaxed a member in VASP 6.6.1 (a patched build), and any other functional is a single point on its structures, strained to its own lattice but for HSE06 and r²SCAN+rVV10. The main method missed its check against published measurements, most of them taken from abstracts or at second hand: Griffith's toughness was off by 64% (1.3 MPa√m) at the median of 12 measured planes of metallic crystals, and too low in 9, as plastic flow adds to the real one, and the order was right in 60% of the pairs whose measurements differ by over 30%. The plane of lowest toughness was one that is seen to cleave most readily in 36 of 47 crystals."], "members": [{"member": "(1 1 1)", "note": "From either of two starts, a single point for PBEsol's value kept under half the moments of the state that it repeats, so it may be another magnetic state's. From either of two starts, a single point for RPBE's value kept under half the moments of the state that it repeats, so it may be another magnetic state's. r²SCAN gave the host's atoms at the faces moments of up to 0.77 μB, though the crystal isn't a magnet. It tends to overstate metals' magnetism.", "r2SCAN": 72.9, "PBEsol": 75.6, "RPBE": 66.4, "r2SCAN+rVV10": 74.7}, {"member": "(1 0 0)", "r2SCAN": 32.0, "PBEsol": 35.6, "RPBE": 29.0, "r2SCAN+rVV10": 33.9}, {"member": "(1 1 0)", "note": "From either of two starts, a single point for PBEsol's value kept under half the moments of the state that it repeats, so it may be another magnetic state's. r²SCAN gave the host's atoms at the faces moments of up to 1.04 μB, though the crystal isn't a magnet. It tends to overstate metals' magnetism.", "r2SCAN": 53.3, "PBEsol": 55.7, "RPBE": 47.7, "r2SCAN+rVV10": 55.1}, {"member": "(2 1 0)", "note": "A trial of moments didn't converge, so a lower magnetic state may have been missed. From either of two starts, a single point for PBEsol's value kept under half the moments of the state that it repeats, so it may be another magnetic state's. r²SCAN gave the host's atoms at the faces moments of up to 0.94 μB, though the crystal isn't a magnet. It tends to overstate metals' magnetism. A relaxation ended before it had converged.", "r2SCAN": 43.3, "PBEsol": 46.2, "RPBE": 38.9, "r2SCAN+rVV10": 45.1}], "agreement": {"margin": 0.3, "all methods": {"on_each_member's_sign": {"agree": 4, "disagree": 0}, "on_each_pair's_order": {"agree": 6, "disagree": 0}}, "PBEsol against r2SCAN": {"on_each_member's_sign": {"agree": 4, "disagree": 0}, "on_each_pair's_order": {"agree": 6, "disagree": 0}, "mean_difference": 2.9, "mean_absolute_difference_as_percent_of_the_mean_size": 5.8, "mean_absolute_difference_in_changes_between_members_as_percent_of_their_mean_size": 2.9}, "RPBE against r2SCAN": {"on_each_member's_sign": {"agree": 4, "disagree": 0}, "on_each_pair's_order": {"agree": 6, "disagree": 0}, "mean_difference": -4.87, "mean_absolute_difference_as_percent_of_the_mean_size": 9.7, "mean_absolute_difference_in_changes_between_members_as_percent_of_their_mean_size": 8.8}, "r2SCAN+rVV10 against r2SCAN": {"on_each_member's_sign": {"agree": 4, "disagree": 0}, "on_each_pair's_order": {"agree": 6, "disagree": 0}, "mean_difference": 1.83, "mean_absolute_difference_as_percent_of_the_mean_size": 3.6, "mean_absolute_difference_in_changes_between_members_as_percent_of_their_mean_size": 0.2}}}, {"quantity": "Griffith's toughness at its least, in MPa√m", "methods_and_checks": ["The work of separation is the energy to part the crystal at a cut, per unit area, and so is the sum of the two new faces' energies. The rigid one moves the two sides apart with no atom relaxed, and the traction is its slope with the opening. r²SCAN relaxed a member in VASP 6.6.1 (a patched build), and any other functional is a single point on its structures, strained to its own lattice but for HSE06 and r²SCAN+rVV10. The main method missed its check against published measurements, most of them taken from abstracts or at second hand: Griffith's toughness was off by 64% (1.3 MPa√m) at the median of 12 measured planes of metallic crystals, and too low in 9, as plastic flow adds to the real one, and the order was right in 60% of the pairs whose measurements differ by over 30%. The plane of lowest toughness was one that is seen to cleave most readily in 36 of 47 crystals."], "members": [{"member": "(1 1 1)", "note": "From either of two starts, a single point for PBEsol's value kept under half the moments of the state that it repeats, so it may be another magnetic state's. From either of two starts, a single point for RPBE's value kept under half the moments of the state that it repeats, so it may be another magnetic state's. r²SCAN gave the host's atoms at the faces moments of up to 0.77 μB, though the crystal isn't a magnet. It tends to overstate metals' magnetism.", "r2SCAN": 1.81}, {"member": "(1 0 0)", "r2SCAN": 1.25}, {"member": "(1 1 0)", "note": "From either of two starts, a single point for PBEsol's value kept under half the moments of the state that it repeats, so it may be another magnetic state's. r²SCAN gave the host's atoms at the faces moments of up to 1.04 μB, though the crystal isn't a magnet. It tends to overstate metals' magnetism.", "r2SCAN": 1.58}, {"member": "(2 1 0)", "note": "A trial of moments didn't converge, so a lower magnetic state may have been missed. From either of two starts, a single point for PBEsol's value kept under half the moments of the state that it repeats, so it may be another magnetic state's. r²SCAN gave the host's atoms at the faces moments of up to 0.94 μB, though the crystal isn't a magnet. It tends to overstate metals' magnetism. A relaxation ended before it had converged.", "r2SCAN": 1.49}]}]}